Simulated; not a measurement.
{"formula": "Sc3TaMn8", "space_group": "P1", "property": "orbital make-up of the electronic states", "method": {"name": "r²SCAN, with Löwdin's projections of the states", "program": "our DFT code", "known_error": "In our tests on 61 crystals, our DFT code and VASP agreed within 0.05 eV on a centre and 1 point on a share nine times in ten, but another choice of orbitals often changes a share by 10 to 60% of itself, and typically moves a centre by 0.1 eV, or by 0.3 for an early metal's d and 0.7 for a metal's p."}, "notes": ["Our DFT code projects the states on free atoms' orbitals, made orthogonal by Löwdin's method, and our own script averages over energy, so counts and shares are approximate.", "A shell's centre is the mean energy of the middle 80% of its filled states, over all its element's atoms, and its marks are the means around their 10% and 90% points. Its count includes its share of the bonds, so a formally empty shell has one too.", "Energies are from the Fermi level, and states are counted down to −12 eV, or −17 for Sc 3d and Ta 5d. A shell may have gaps between its marks, so its centre is a mean and needn't be a level. Weight in a distant band can pull a mark far out, and the centre too.", "Densities of states are of both spins, and are converged to about 5%, except beside narrow peaks and in dips. Those at the Fermi level are averaged over about 0.1 eV, so beside a steep edge they take in its tail.", "The rest of the states lies in shells that aren't named, such as most elements' outer s, or in no orbital, as between the atoms. Most metals' empty p shells aren't projected on, so their neighbours' counts and shares take in part of that weight.", "The d shell of Sc is wide enough to take in part of the neighbours' states, so its weight in the filled states and at the Fermi level can be too high.", "These states are calculated without spin–orbit coupling, which would split Ta 5d.", "The remaining notes are on the crystal's structure and ground state.", "r²SCAN can give a metal moments that are too large, or that the real one lacks, and can choose the wrong order.", "r²SCAN's large moments on Mn made several metals' volumes over 5% too large in our tests."], "structure": {"cell": {"a": 5.089, "b": 5.131, "c": 8.854, "alpha": 74.25, "beta": 73.53, "gamma": 60.49}, "sites": [["Sc", "1a", 0, 0, 0], ["Sc", "1a", 0.1519, 0.131, 0.6207], ["Sc", "1a", 0.5292, 0.5049, 0.4909], ["Ta", "1a", 0.6209, 0.6263, 0.1244], ["Mn", "1a", 0.069, 0.5663, 0.8168], ["Mn", "1a", 0.076, 0.0671, 0.3025], ["Mn", "1a", 0.0803, 0.5663, 0.303], ["Mn", "1a", 0.3126, 0.3143, 0.0597], ["Mn", "1a", 0.5744, 0.0634, 0.8152], ["Mn", "1a", 0.5736, 0.5672, 0.8157], ["Mn", "1a", 0.5809, 0.0631, 0.303], ["Mn", "1a", 0.8469, 0.8159, 0.5597]], "relaxed_in": "r²SCAN", "starting_structure": "a calculated one from the Alexandria database"}, "values": {"filled_shells": {"Sc 3d": {"electrons_per_atom": 2.0, "centre_eV": -1.58, "lower_mark_eV": -4.0, "upper_mark_eV": -0.3}, "Ta 5d": {"electrons_per_atom": 4.2, "centre_eV": -1.77, "lower_mark_eV": -4.0, "upper_mark_eV": -0.4}, "Mn 3d": {"electrons_per_atom": 5.7, "centre_eV": -2.82, "lower_mark_eV": -4.0, "upper_mark_eV": -0.9}}, "states_at_the_fermi_level_per_eV_per_atom": 0.76, "mean_states_per_eV_per_atom_in_ranges_from_the_fermi_level": {"−1.5 to 0 eV": 0.94, "−0.3 to 0 eV": 0.82, "0 to 0.3 eV": 0.73, "0 to 1.5 eV": 1.18}, "shares_at_the_fermi_level_percent": {"Mn 3d": 48, "Sc 3d": 23, "Ta 5d": 11, "the rest": 18}, "states_at_the_fermi_level_per_eV_per_atom_of_its_element": {"Sc 3d": 0.71, "Ta 5d": 0.99, "Mn 3d": 0.55}}, "ground_state": {"method": "r²SCAN", "program": "our DFT code", "energy_above_hull_meV_per_atom": 55, "magnetic_order": "ferrimagnetic"}, "notes_on_the_results": {"notes": ["Within 1.5 eV of the Fermi level the density of states, per eV and atom and averaged over about 0.1 eV, is highest (1.51) at +1.10 eV. Within 1.5 eV of the Fermi level it is lowest (0.67) at the lower end of that range.", "The remaining notes are on the crystal's structure and ground state.", "The crystal's relaxation began in space group R3m with 12 atoms in the primitive cell, and didn't keep that symmetry."]}, "run_times": {"this_property": ["Our DFT code, r²SCAN single point with density of states (12 atoms, 320 k-points, 1,800-point k-mesh for the density of states, spin-polarised): 10 min on 16 vCPUs (AMD EPYC)."]}}